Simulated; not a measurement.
{"formula": "BaB2S4", "space_group": "Cc", "property": "vacancy", "of": {"defect": "S vacancy", "site": ["S", "4a", 0.4771, 0.1351, 0.4037], "charge": 0}, "method": {"name": "r²SCAN supercell, relaxed in a fixed cell", "program": "dft", "known_error": "In 25 pure metals the vacancy's energy was 0.3 eV from the measured one on average and up to 1.1 eV off, and five vacancies other than O's in compounds with a gap were 0.2 to 1.1 eV too low; no alloy or metallic compound was checked, and of magnetic compounds only two oxides, whose O vacancies were 0.3 and 0.9 eV too high."}, "notes": ["It is in a supercell of 70 atoms that repeats every 11.2 Å.", "In the compound the chemical potential of S is at most its element's, and wherever it is lower, the vacancy costs less by as much.", "Only the neutral defect was calculated, though in a crystal with a gap a charged one may cost less.", "An element's sites are numbered in the order in which the structure lists them.", "The remaining notes are on the crystal's structure and ground state.", "The gap in r²SCAN is typically 20 to 30% too narrow, by our tests."], "structure": {"cell": {"a": 6.744, "b": 15.818, "c": 6.059, "beta": 110.32}, "sites": [["Ba", "4a", 0, 0.1539, 0], ["B", "4a", 0.0714, 0.481, 0.9009], ["B", "4a", 0.312, 0.1331, 0.5866], ["S", "4a", 0.1202, 0.2154, 0.5373], ["S", "4a", 0.2484, 0.4875, 0.7144], ["S", "4a", 0.3165, 0.0497, 0.7935], ["S", "4a", 0.4771, 0.1351, 0.4037]], "relaxed_in": "r²SCAN", "starting_structure": "a measured one from the Crystallography Open Database"}, "values": {"formation_energy_with_its_atom_put_in_its_element_eV": 2.25, "the_same_with_no_atom_moved_eV": 4.37, "element_as": "orthorhombic S₈ (space group Fddd)", "change_of_net_moment_muB": 0.0}, "ground_state": {"method": "r²SCAN", "program": "dft", "energy_above_hull_meV_per_atom": 0, "magnetic_order": "none"}, "notes_on_the_results": {"notes": ["Of the sites that DFT relaxed, the cheapest is S4.", "Relaxing moves the nearest atoms: 2 B by 0.09 to 0.71 Å inwards. The distances that shorten by 0.4 Å or more, to under 3.6 Å, are 1 B–B from 2.99 to 1.73 Å, 1 Ba–S from 4.09 to 3.58 Å, 1 B–S from 3.40 to 2.77 Å, 1 B–S from 3.60 to 2.88 Å, 1 B–S from 3.42 to 2.93 Å and 2 B–S from 4.65 to 3.31 Å. One further S atom moves by 1.6 Å.", "The crystal's gap in r²SCAN is 3.03 eV, and the vacancy leaves 2.0 electrons in it, about 0.6 eV above the valence band.", "A learned potential (PET-OMat) gave DFT its first guesses, and found no other low minimum by pushing the atoms around this vacancy. From the undistorted crystal, DFT reached the same energy. Also relaxed: S3, 0.22 eV higher (its largest move is S's 1.37 Å, its shortest new contact is B–B at 1.78 Å and its highest filled level lies about 0.4 eV above the valence band). Further sites were relaxed only with that potential, which puts S1 and S2 higher, though it can misrank them."]}, "run_times": {"this_property": ["The learned potential PET-OMat, relaxations of a supercell with a vacancy (69 atoms, 4 defect positions): 74 s on 16 vCPUs (AMD EPYC).", "r²SCAN relaxation in a fixed cell, 5 runs (9 k-points): from 29 s (69 atoms, 6 steps) to 60 s (69 atoms, 12 steps) on 16 vCPUs (AMD EPYC), summing to 3.5 min.", "r²SCAN single point, 11 runs (69 atoms): from 18 s (9 k-points) to 46 s (9 k-points, spin-polarised) on 16 vCPUs (AMD EPYC), summing to 6.5 min.", "r²SCAN single point, 2 runs (14 atoms): 11 s (45 k-points) and 16 s (60 k-points) on 4 vCPUs (AMD EPYC).", "Together these used 3.0 vCPU-hours.", "Its runs, timed or not, include those on the perfect crystal, but not any shared ones behind its element's energy."]}}